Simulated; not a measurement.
{"formula": "BeTe", "space_group": "F-43m", "property": "refractive index and optical absorption", "method": {"name": "r²SCAN with spin–orbit coupling, by independent particles, with the shift that would give HSE06's gap without the coupling, and without excitons, local fields or phonons", "program": "dft", "known_error": "In our tests it missed 15 measured gaps of compounds of Tl, Pb or Bi by 0.4 eV on average, mostly too low, and eight refractive indices were 4% too high."}, "notes": ["Each transition is smeared by 0.1 eV, which limits how well an onset is placed.", "The onsets share the error of HSE06's gap. In our tests on 150 semiconductors to which it gave 1 to 4 eV, HSE06 missed the measured gap by 0.3 eV on average, and was up to about 1 eV too narrow in ionic ones.", "The remaining notes are on the crystal's structure and ground state.", "The gap in r²SCAN is typically 20 to 30% too narrow, by our tests.", "With spin–orbit coupling a gap in r²SCAN is usually too narrow, so it needn't be nearer the real one than the gap without."], "caution": "Some of these results are doubtful; see the notes after them.", "structure": {"cell": {"a": 5.658}, "sites": [["Be", "4a", 0, 0, 0], ["Te", "4c", 0.25, 0.25, 0.25]], "relaxed_in": "r²SCAN", "starting_structure": "a calculated one from the Materials Project"}, "values": {"refractive_index_at_long_wavelengths": 2.59, "electronic_permittivity": 6.7, "refractive_index_at_589_nm": 2.73, "abbe_number": null, "onset_of_direct_absorption_at_1_per_μm_eV": 4.16, "onset_above_band_gap_eV": 1.76, "onset_of_direct_absorption_at_10_per_μm_eV": 4.35, "direct_absorption_at_589_nm_per_μm": 0, "efficiency_of_an_ideal_solar_cell_0.5_μm_thick_by_direct_absorption_percent": 0.0}, "measured": ["The measured band gap is about 2.7 eV, an indirect gap, at about 300 K, on a bulk sample, taken here to be of the form with space group F-43m (quoted by Woods-Robinson et al., arXiv:1910.08153, 2019).", "A measured gap includes the effects of vibrations and of spin–orbit coupling, which usually narrow it, and an optical one is lower again by the exciton's binding. Where the gap is indirect, a value that isn't said to be direct or indirect may be the lowest direct gap.", "Measured: electronic permittivity 6.9.", "Measured: electronic permittivity 7 (zinc blende, 298 K, infrared reflection).", "Measured: refractive index 2.65 (at 589 nm)."], "ground_state": {"method": "r²SCAN", "program": "dft", "energy_above_hull_meV_per_atom": 0, "magnetic_order": "none"}, "notes_on_the_results": {"notes": ["Every transition is moved up by 0.44 eV, which without the coupling would make the least direct gap 4.48 eV, as in HSE06. The coupling narrows r²SCAN's least direct gap by 0.32 eV, to 3.72 eV, which the shift makes 4.16 eV. It narrows r²SCAN's band gap by 0.29 eV, and the same change turns the 2.69 eV in HSE06 into 2.41 eV.", "Up to 11 eV, the mean ε₂, smoothed, has a peak of 30 at 5.9 eV.", "The index rises by 0.1109 from 656 to 486 nm, for an Abbe number of 15.6, which doesn't count, since the crystal absorbs at or near those wavelengths.", "Sunlight (AM1.5G) offers 7.4 mA/cm² above the band gap of 2.41 eV, of which a film 500 nm thick on a mirror, with no reflection at its front, absorbs 0.0. With only the radiative loss of a perfect absorber with that gap, a film's efficiency would be 0.0%. That counts only direct absorption. With so indirect a gap a real film also absorbs with a phonon's help, as silicon does, and could be far more efficient.", "Without the coupling, by the same functional and shift, absorption would reach 1 per μm at 4.48 eV, which is 1.79 eV above its band gap of 2.69 eV; the index at 589 nm would be 2.73; the Abbe number would be 16.0; a film's efficiency would be 0.0%."]}, "run_times": {"this_property": ["r²SCAN single point (2 atoms, 6×6×6 k-mesh): 1 s on 4 vCPUs (AMD EPYC).", "HSE06 single point (2 atoms, 6×6×6 k-mesh): 3 s on 16 vCPUs (AMD EPYC).", "r²SCAN+SOC single point with band energies (2 atoms, 6×6×6 k-mesh, with a search for the band edges): 23 s on 4 vCPUs (Intel Xeon).", "r²SCAN+SOC single point with independent-particle optics (2 atoms, 7×7×7 k-mesh, 28×28×28 k-mesh for the optics, 20 empty bands): 85 s on 16 vCPUs (Intel Xeon).", "r²SCAN single point with independent-particle optics, 2 runs (2 atoms, 7×7×7 k-mesh, 10 empty bands): 5 s and 26 s (28×28×28 k-mesh for the optics) on 4 vCPUs (Intel Xeon).", "Together these used 27 vCPU-minutes."]}}